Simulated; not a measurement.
{"formula": "SmPO4", "space_group": "P2_1/c", "property": "large polarons", "method": {"name": "r²SCAN, by Fröhlich's model and Feynman's solution of it, from the band masses, the Born charges and the vibrations at Γ", "program": "our DFT code", "known_error": "In our tests on six simple semiconductors and halides, the electrons' coupling lay within 20% of the value that follows from measurements in five (listed by Devreese, arXiv:cond-mat/0004497) and was half of it in CuCl (whose measured phonon we took from memory), and holes, edges of d or f bands and compounds of Pb, Bi or Po weren't tested; none of those tests used our PAW files with 4f in the core."}, "notes": ["With 4f held in the core, the band edges are those of the other electrons, and the real crystal may have a 4f level between them.", "Masses are in electron masses, at the polar phonons' energy from each band edge, and α is the Fröhlich coupling. The model leaves out short-range forces, which can trap a carrier whatever its α.", "Here k is in the reciprocal vectors of the cell that is given.", "The remaining notes are on the crystal's structure and ground state.", "Sm is calculated as trivalent, with its 4f electrons held in the core, so their moment and levels are left out. Its PAW file is pslibrary's, regenerated with an added f projector that was set by agreement with VASP.", "Sm's empty 4f level may really lie below the conduction band, and narrow the gap.", "The gap in r²SCAN is usually too narrow, unless a real 4f level lies inside it."], "caution": "Some of these results are doubtful; see the notes after them.", "values": {"electron_frohlich_coupling": 4.0, "electron_polaron_binding_meV": 244, "electron_polaron_mass_m_e": 3.9, "hole_frohlich_coupling": null, "hole_polaron_binding_meV": null, "hole_polaron_mass_m_e": null, "mean_longitudinal_polar_phonon_meV": 58}, "structure": {"cell": {"a": 6.35, "b": 6.899, "c": 8.049, "beta": 126.07}, "sites": [["Sm", "4e", 0.1846, 0.1559, 0.2824], ["P", "4e", 0.3104, 0.6615, 0.1975], ["O", "4e", 0.1183, 0.6656, 0.6174], ["O", "4e", 0.1878, 0.5034, 0.2501], ["O", "4e", 0.3396, 0.6025, 0.0277], ["O", "4e", 0.4097, 0.2109, 0.1223]], "relaxed_in": "r²SCAN", "starting_structure": "a measured one from the Crystallography Open Database"}, "ground_state": {"method": "r²SCAN", "program": "our DFT code", "energy_above_hull_meV_per_atom": 0, "magnetic_order_without_4f_moments": "none"}, "notes_on_the_results": {"notes": ["ε∞ is 3.31 and ε₀ is 11.0, and 1/ε∞ − 1/ε₀, as a mean over directions, is 0.211. The longitudinal polar modes that screen most lie between 33 and 143 meV. One mean stands for them only roughly.", "Electrons, at Γ: the conductivity mass is 1.2, and α uses ⟨√m⟩² = 1.4. Summed over the polar modes, α is 4.00, and with a mean phonon of 58 meV the length √(ħ/2mω) is 6.9 Å. The polaron is bound by 244 meV, and its mass is 3.9. With the band's anisotropy, the coupling is taken to add to the polaron's mass as α = 4.64 would in a round band. By direction and band, the masses run from about 0.64 to 2.4 or more, so one mass stands for them only roughly.", "Holes, at the zone-boundary point k = (0.5, 0, 0): the conductivity mass is 3.1, and α uses ⟨√m⟩² = 4.2. Summed over the polar modes, α is 6.96, and with a mean phonon of 58 meV the length √(ħ/2mω) is 4.0 Å. The polaron is bound by 464 meV, and its mass is 170. With the band's anisotropy, the coupling is taken to add to the polaron's mass as α = 8.76 would in a round band. By direction and band, the masses run from about 1.5 to 11 or more, so one mass stands for them only roughly. The polaron's binding and mass are unsure, since so strongly coupled a carrier may well trap itself and hop, which a large polaron's model doesn't describe. None of these numbers for the holes counts as a value, since in r²SCAN another valley at Γ, or a flat stretch of the band, lies within 0.05 eV of their edge, and the model leaves that out."]}, "run_times": {"this_property": ["Our DFT code, r²SCAN DFPT Γ-point phonons, permittivity and Born charges with their ground state (24 atoms, 36 k-points): 12 min on 16 vCPUs (Intel Xeon).", "Our DFT code, r²SCAN single point with band energies, 2 runs (24 atoms, 36 k-points, bands at 105 k-points): 15 to 18 s each on 16 vCPUs.", "Our DFT code, r²SCAN single point with band energies, 4 runs (24 atoms, 36 k-points): from 14 s (bands at 5 k-points) to 19 s (bands at 6 k-points) on 4 vCPUs (Intel Xeon), summing to 66 s.", "Together these used 3.5 vCPU-hours."]}}